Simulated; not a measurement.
{"formula": "AgCuHgSnSe4", "space_group": "I-4", "property": "effective masses", "method": {"name": "HSE06 with spin–orbit coupling and without phonons, as the bare bands' conductivity masses, averaged over each edge's carriers at 300 K", "program": "dft"}, "notes": ["The remaining notes are on the crystal's structure and ground state.", "r²SCAN+rVV10 puts Cu's and Ag's filled d levels too high, so such a compound's gap is typically 0.6 to 1.1 eV too narrow, and can close."], "caution": "Some of these results are doubtful; see the notes after them.", "values": {"electron_mass_mₑ": 0.053, "electron_mass_in_the_lightest_direction_mₑ": 0.047, "electron_mass_in_the_heaviest_direction_mₑ": 0.075, "electron_density_of_states_mass_mₑ": 0.045, "effective_density_of_conduction_states_at_300_K_per_cm3": 2.4e+17, "hole_mass_mₑ": 0.51, "hole_mass_in_the_lightest_direction_mₑ": 0.44, "hole_mass_in_the_heaviest_direction_mₑ": 0.76, "hole_density_of_states_mass_mₑ": 0.38, "effective_density_of_valence_states_at_300_K_per_cm3": 5.9e+18}, "structure": {"cell": {"a": 5.82, "c": 12.243}, "sites": [["Ag", "2a", 0, 0, 0], ["Cu", "2c", 0, 0.5, 0.25], ["Hg", "2b", 0, 0, 0.5], ["Sn", "2d", 0, 0.5, 0.75], ["Se", "8g", 0.2334, 0.2587, 0.1349]], "relaxed_in": "r²SCAN+rVV10", "starting_structure": "a calculated one from the Open Quantum Materials Database"}, "ground_state": {"method": "r²SCAN+rVV10", "program": "dft", "energy_above_hull_meV_per_atom": 23, "magnetic_order": "none"}, "notes_on_the_results": {"notes": ["Electrons at 300 K, from the DFT code's levels in HSE06, with spin–orbit coupling. The sums are on a k-mesh of 172,800 points, which is filled where there are carriers. HSE06's levels were found at 66 distinct points, and give a gap of 0.19 eV. The electrons lie in one valley at Γ.", "Over all their valleys, the conductivity mass is 0.047 mₑ in the ab plane and 0.075 along c, with a harmonic mean of 0.053. The density-of-states mass is 0.045 mₑ, and so the complexity factor is 0.8, which is that mass over the conductivity mass's harmonic mean in all three directions, both unrounded, to the power 3/2. Among the calculated states within 0.1 eV of the edge, the next band lies at least 2.42 eV higher at the same wavevector.", "The least direct gap is only 0.19 eV. Light masses often go nearly as that gap, and then share HSE06's error in it. Their mean at 300 K can be well above the mass at the edge itself.", "Holes at 300 K, from the DFT code's levels in HSE06, with spin–orbit coupling. The sums are on a k-mesh of 56,448 points, which is filled where there are carriers. HSE06's levels were found at 577 distinct points, and give a gap of 0.19 eV. The holes lie in one valley at Γ.", "Over all their valleys, the conductivity mass is 0.44 mₑ in the ab plane and 0.76 along c, with a harmonic mean of 0.51. The density-of-states mass is 0.38 mₑ, and so the complexity factor is 0.6, which is that mass over the conductivity mass's harmonic mean in all three directions, both unrounded, to the power 3/2. Among the calculated states within 0.1 eV of the edge, the next band lies at least 0.10 eV lower at the same wavevector.", "These values aren't quite converged: between two k-meshes the masses differ by up to 7%, and the complexity factors by up to 8%."], "on_the_method": {"known_error": "We have no test on so narrow a gap, and in our tests on 15 crystals without moments and with gaps over 1 eV, HSE06's electron masses were typically 10% from the measured ones, while holes' are less sure."}}, "run_times": {"this_property": ["HSE06 single point with band energies, 3 runs (8 atoms, 75 k-points): from 45 s (bands at 2 k-points) to 76 s (bands at 3 k-points) on 16 vCPUs, summing to 3.1 min.", "HSE06 single point (8 atoms, 75 k-points): 31 s on 16 vCPUs (AMD EPYC).", "r²SCAN single point with band energies, 2 runs (8 atoms, 32 k-points, bands at 51 k-points): 23 to 24 s each on 4 vCPUs (AMD EPYC).", "HSE06+SOC single point with band energies, 77 runs (8 atoms, 32 k-points): from 2.3 min (bands at 2 k-points) to 23 min (bands at 10 k-points) on 16 vCPUs, summing to 11 h.", "Together these used 173 vCPU-hours."]}}